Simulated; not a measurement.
{"formula": "ZrNI", "space_group": "Pmmn", "property": "refractive index and optical absorption", "method": {"name": "r²SCAN+rVV10 by independent particles, moved to HSE06's gap, without excitons, local fields, phonons or spin–orbit coupling", "program": "dft", "known_error": "In our tests on 54 crystals with direct gaps over 1.2 eV, it missed the refractive index measured below the gap by 3% on average, while Abbe numbers were about a quarter too high, and absorption near the edge was often only half the measured."}, "notes": ["Local fields would lower the index and the absorption most for light polarised perpendicular to its layers. In our tests on four layered semiconductors, that index less the one within the layers was 0.2 to 0.6 too high, so a large birefringence may be half the real one, and a small one many times too small or of the wrong sign. If p, d or f levels of I form a band edge, spin–orbit coupling mixes them, which can brighten a weak or forbidden transition, though not one that parity forbids, and can shrink the spread between polarisations.", "The onsets share the error of HSE06's gap. In our tests on 150 semiconductors to which it gave 1 to 4 eV, HSE06 missed the measured gap by 0.3 eV on average, and was up to about 1 eV too narrow in ionic ones.", "The remaining notes are on the crystal's structure and ground state.", "The gap in r²SCAN+rVV10 is typically 20 to 30% too narrow, by our tests.", "With spin–orbit coupling a gap in r²SCAN+rVV10 is usually too narrow, so it needn't be nearer the real one than the gap without."], "caution": "Some of these results are doubtful; see the notes after them.", "structure": {"origin_choice": 2, "cell": {"a": 3.746, "b": 4.1, "c": 9.475}, "sites": [["Zr", "2a", 0.25, 0.25, 0.0902], ["N", "2b", 0.25, 0.75, 0.0246], ["I", "2b", 0.25, 0.75, 0.6668]], "relaxed_in": "r²SCAN+rVV10", "starting_structure": "a calculated one from the Materials Project"}, "values": {"refractive_index_at_long_wavelengths": 2.44, "electronic_permittivity": 5.96, "refractive_index_at_589_nm": 2.61, "refractive_index_at_589_nm_by_polarisation": {"along a": 2.82, "along b": 2.57, "along c": 2.44}, "birefringence_at_long_wavelengths": 0.279, "birefringence_at_589_nm": 0.381, "abbe_number": null, "onset_of_direct_absorption_at_1_per_μm_eV": 2.41, "onset_above_band_gap_eV": 0.22, "onset_of_direct_absorption_at_10_per_μm_eV": 3.78, "direct_absorption_at_589_nm_per_μm": 0, "efficiency_of_an_ideal_solar_cell_0.5_μm_thick_by_direct_absorption_percent": 13.9}, "ground_state": {"method": "r²SCAN+rVV10", "program": "dft", "energy_above_hull_meV_per_atom": 0, "magnetic_order": "none"}, "notes_on_the_results": {"notes": ["Every transition is moved up by 0.53 eV, which makes the least direct gap 2.19 eV, as in HSE06. That is also its band gap.", "The transition across r²SCAN+rVV10's least direct gap, at Γ, is weak: its Kane energy 2|p|²/m is 0.56 eV, as a mean over polarisations (0.00 along a, 1.7 along b and 0.00 along c). The first transition at that point whose mean Kane energy is 1 eV or more lies 1.10 eV higher.", "Some polarisation reaches 1 per μm at 2.22 eV, and at 3.63 eV all of them do, a spread of 1.42 eV. By axis, it is first reached at 2.44 eV along a, 2.22 eV along b and 3.63 eV along c.", "Up to 9 eV, the mean ε₂, smoothed, has peaks of 10 at 4.6 eV, 7.3 at 7.6 eV and 7.3 at 8.7 eV.", "The mean index rises by 0.1400 from 656 to 486 nm, for an Abbe number of 11.5, which doesn't count, since the crystal absorbs at or near those wavelengths.", "Sunlight (AM1.5G) offers 10.8 mA/cm² above the band gap of 2.19 eV, of which a film 500 nm thick on a mirror, with no reflection at its front, absorbs 8.0. With only the radiative loss of a perfect absorber with that gap, a film's efficiency would be 13.9%.", "Spin–orbit coupling, which is left out, narrows the least direct gap by 0.17 eV, and may move the onsets by as much. The absorption at 589 nm could then be much stronger."]}, "run_times": {"this_property": ["HSE06 single point with band energies (6 atoms, 64 k-points, bands at 1 k-point): 18 s on 16 vCPUs (AMD EPYC).", "r²SCAN+rVV10 single point with independent-particle optics, 2 runs (6 atoms, 120 k-points): 14 s (1 k-point for the optics, 22 empty bands) and 86 s (38 empty bands) on 4 vCPUs (AMD EPYC).", "Together these used 11 vCPU-minutes."]}}